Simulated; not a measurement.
{"formula": "La8Si5As", "space_group": "I-4", "property": "optical response and colour of a metal", "method": {"name": "r²SCAN", "program": "dft", "known_error": "In our tests on 21 metals, its reflectance near 633 nm missed the measured one by 4 percentage points in the median, but by 19 to 28 in copper, TiN and AuAl₂, and in an earlier test by 38 in VN."}, "notes": ["The spectrum is that of independent particles, without local fields or spin–orbit coupling. The free electrons' damping isn't calculated, but taken as 0.1 eV. The transitions between bands are smeared by 0.1 eV, and their lifetimes, which would smooth peaks and dips, are left out.", "A reflectance is a flat surface's at normal incidence, and the colour is that of its mirror reflection in daylight. They and ε are means over polarisations. The film is free-standing and has that mean ε, and the sunlight is AM1.5G. The sphere is far smaller than the wavelength, and a value for a range is a mean over photon energy.", "r²SCAN misplaces the f levels of La, so the transitions from or to them are unreliable.", "The lowest plasmon is taken as the first energy at which ε₁ rises through zero with an ε₂ under 2, or under 5 if that zero is sharp. The strongest peak of energy loss can lie far higher. Over 8 eV ε₁ often grazes zero, so the plasmon can be many eV wide, and another zero could have counted. Its energy hasn't been tested against measurement."], "structure": {"cell": {"a": 9.327, "c": 9.324}, "sites": [["La", "8g", 0.0663, 0.3161, 0.94], ["La", "8g", 0.0683, 0.1828, 0.3087], ["Si", "2a", 0, 0, 0], ["Si", "8g", 0.1253, 0.2489, 0.625], ["As", "2c", 0, 0.5, 0.25]], "relaxed_in": "r²SCAN", "starting_structure": "a guess, made by putting other elements into another crystal's structure, and relaxing or resizing it with learned potentials"}, "values": {"unscreened_plasma_energy_of_free_electrons_eV": 1.37, "polarisation_of_plasmon_and_onset": "none, as they are those of the mean ε", "lowest_plasmon_eV": 13.08, "interband_onset_eV": null, "reflectance_percent": {"450 nm": 43, "550 nm": 43, "633 nm": 43, "650 nm": 43}, "permittivity_at_633_nm": {"ε1": 5.6, "ε2": 14}, "interband_ε2": {"0.5 eV": 18, "0.75 eV": 26, "1 eV": 24, "1.25 eV": 23, "1.5 eV": 19, "2 eV": 14, "3 eV": 13, "5 eV": 7.9}, "colour_CIELAB": {"L*": 72, "a*": 0, "b*": -1, "C*": 1}, "sunlight_absorbed_by_an_opaque_piece_percent": 53, "daylight_through_a_10_nm_film_percent": 31, "width_of_hyperbolic_range_eV": 0.0, "absorption_of_a_small_sphere_in_water_um2_per_um3": {"400 to 700 nm": 15, "700 to 1350 nm": 5.8}, "mean_interband_ε2_from_800_to_2500_nm": 22}, "ground_state": {"method": "r²SCAN", "program": "dft", "energy_above_hull_meV_per_atom": 2, "magnetic_order": "none"}, "notes_on_the_results": {"notes": ["The mean ε₁ first rises through zero at 0.30 eV, but with an ε₂ of 41 that is too damped to count as a plasmon. The lowest zero that is sharp, or has little loss, is the plasmon at 13.08 eV.", "Up to 8 eV, the mean ε₂ of the transitions between bands has a local peak of 26 at 0.9 eV. It is already over 1 at 0.3 eV, the lowest energy that is looked at, so no onset is given. A clear window, in which it stays under 1 just above the plasmon, is looked for only where the plasmon lies under 5 eV.", "The absorption of a small sphere of it in water has no strong, clear peak between 0.5 and 5 eV, but rises to 54 μm² per μm³ by 5 eV. The sphere's plasmon needs ε₁ near −3.5 and a small ε₂.", "From 5.11 eV to 5.42 eV, ε₁ is negative for one polarisation and positive for another, and that is the widest of several such stretches. But to count as hyperbolic it has to be larger in size than ε₂ in both, and no such range is 0.05 eV wide. Within that stretch it comes nearest at 5.32 eV, where ε is −0.32 + 7.8i across c and 0.20 + 7.7i along c."]}, "run_times": {"this_property": ["r²SCAN single point with independent-particle optics (14 atoms, 192 k-points, 48-point k-mesh for the optics, 269 bands, k·p interpolation between the k-points): 55 s on 16 vCPUs (AMD EPYC)."]}}